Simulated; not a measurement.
{"formula": "ScIr2Ga7", "space_group": "I4/mmm", "property": "Mössbauer parameters", "of": {"nucleus": "193Ir"}, "method": {"name": "r²SCAN", "program": "dft", "known_error": "These runs use's own PAW data, which differ from the ground state's."}, "notes": ["Spin–orbit coupling is left out, which can move the gradients at and beside Ir. In our tests it moved some heavy elements' by next to nothing, and Bi's in Bi₂Se₃ by over half."], "structure": {"cell": {"a": 4.153, "c": 19.749}, "sites": [["Sc", "2a", 0, 0, 0], ["Ir", "4e", 0, 0, 0.1696], ["Ga", "2b", 0, 0, 0.5], ["Ga", "4d", 0, 0.5, 0.25], ["Ga", "8g", 0, 0.5, 0.1023]], "relaxed_in": "r²SCAN", "starting_structure": "a calculated one, made by putting other elements into a structure from the Materials Project or the Crystallography Open Database and relaxing it with the learned potential PET-OMat"}, "values": {"sites": {"Ir": {"isomer_shift_mm_per_s": 0.55, "quadrupole_splitting_mm_per_s": -1.1, "Vzz_1e21_V_per_m2": -7.12, "asymmetry": 0, "Vzz_axis": "along c"}}}, "ground_state": {"method": "r²SCAN", "program": "dft", "energy_above_hull_meV_per_atom": 49, "magnetic_order": "none"}, "notes_on_the_results": {"notes": ["The parameters are for atoms at rest. Velocities are for the γ ray of 73 keV. The splitting has the sign of eQVzz, for the ground level's tabulated quadrupole moment Q of +751 mb (Stone, IAEA, INDC(NDS)-0833, 2021).", "By Löwdin's projections in the DFT code, Ir's d orbitals hold 8.17 electrons, and dxy + dx²−y² − (dxz + dyz)/2 − dz² is +0.02, with z along the axis of Vzz. These counts move charge from anions to cations, so they compare only between sites with like neighbours, and to about 0.03 electron. A positive imbalance makes Vzz more positive, but uneven p orbitals, which aren't counted, often outweigh it.", "The isomer shift is against Ir metal, from the density at the nucleus by a straight line that is fitted to the measured shifts of 7 sites. So few sites make the known error itself unsure, and five of them are complex ions, which we calculated in salts of our own choice."]}, "run_times": {"this_property": ["r²SCAN single point with electric field gradients (10 atoms, 2,352 k-points): 23 s on 4 vCPUs (AMD EPYC).", "r²SCAN single point with electric field gradients on a coarser k-mesh as a check (10 atoms, 1,125 k-points): 56 s on 4 vCPUs (Intel Xeon).", "r²SCAN single point (10 atoms, 576 k-points): 22 s on 4 vCPUs (AMD EPYC).", "Together these used 6.7 vCPU-minutes."]}}